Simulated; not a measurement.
{"formula": "Cu6GaO8", "space_group": "Fm-3m", "property": "phonon-limited electrical resistivity", "method": {"name": "An attempt at harmonic phonons and their coupling to each spin's electrons by linear response in PBEsol, without spin–orbit coupling", "program": "dft", "known_error": "It leaves out magnons and disorder of the spins, and in our tests it gave 0.24 to 0.79 times the measured resistivities of seven magnets that are ordered at 300 K, and Fe's current a polarisation of 21%, against 77% measured in a film (arXiv:2412.20531)."}, "notes": ["It's in PBEsol since we don't run r²SCAN's linear response on magnets.", "The remaining notes are on the crystal's structure and ground state.", "Without a U, r²SCAN can turn an insulating oxide or halide with moments into a metal.", "r²SCAN can give a metal moments that are too large, or that the real one lacks, and can choose the wrong order."], "caution": "The crystal's structure or ground state is in some doubt; see the notes after the results.", "values": {"resistivity_300K_microohm_cm": null}, "structure": {"cell": {"a": 9.011}, "sites": [["Cu", "24d", 0, 0.25, 0.25], ["Ga", "4a", 0, 0, 0], ["O", "32f", 0.1386, 0.1386, 0.1386]], "relaxed_in": "r²SCAN", "starting_structure": "a calculated one, made by putting other elements into a structure from the Materials Project or the Crystallography Open Database and relaxing it with the learned potential PET-OMat"}, "ground_state": {"method": "r²SCAN", "program": "dft", "energy_above_hull_meV_per_atom": 68, "magnetic_order": "ferrimagnetic", "kind_of_order_is_decided_in_this_method": false}, "notes_on_the_results": {"notes": ["No value is given. PBEsol loses its moments, so the response would be of another state than the ground state's. Either state may be the real one.", "The remaining notes are on the crystal's structure and ground state.", "The magnetic order is undecided, since most of the net moment is that of Cu spins, alone or in chains or layers, on which the other spins' couplings largely cancel, and no order was obtained that differs only in that these alternate.", "In its magnetic order, a distortion strains the crystal by up to 2.1% and shifts atoms by up to 0.08 Å, which is averaged out in the structure that is given."]}, "run_times": {"this_property": ["PBEsol single point (15 atoms, 48 k-points, spin-polarised): 26 s on 4 vCPUs (AMD EPYC).", "PBEsol single point (15 atoms, 8×8×8 k-mesh, spin-polarised): 29 s on 16 vCPUs (AMD EPYC).", "PBEsol relaxation, 2 runs (15 atoms): 13 s (192 k-points, 6 steps) and 17 s (8×8×8 k-mesh, 3 steps) on 16 vCPUs (AMD EPYC).", "Together these used 17 vCPU-minutes."]}}